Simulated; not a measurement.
{"formula": "Sr2Au4Ge3Sb", "space_group": "P-4m2", "property": "orbital make-up of the electronic states", "method": {"name": "r²SCAN, with Löwdin's projections of the states", "program": "our DFT code", "known_error": "In our tests on 61 crystals, our DFT code and VASP agreed within 0.05 eV on a centre and 1 point on a share nine times in ten, but another choice of orbitals often changes a share by 10 to 60% of itself, and typically moves a centre by 0.1 eV, or by 0.3 for an early metal's d and 0.7 for a metal's p."}, "notes": ["Our DFT code projects the states on free atoms' orbitals, made orthogonal by Löwdin's method, and our own script averages over energy, so counts and shares are approximate.", "A shell's centre is the mean energy of the middle 80% of its filled states, over all its element's atoms, and its marks are the means around their 10% and 90% points. Its count includes its share of the bonds, so a formally empty shell has one too.", "Energies are from the Fermi level, and states are counted down to −12 eV, or −17 for Ge 4s, Ge 4p, Sb 5s and Sb 5p. A shell may have gaps between its marks, so its centre is a mean and needn't be a level. Weight in a distant band can pull a mark far out, and the centre too.", "Densities of states are of both spins, and are converged to about 5%, except beside narrow peaks and in dips. Those at the Fermi level are averaged over about 0.1 eV, so beside a steep edge they take in its tail.", "The rest of the states lies in shells that aren't named, such as most elements' outer s, or in no orbital, as between the atoms. Most metals' empty p shells aren't projected on, so their neighbours' counts and shares take in part of that weight.", "The empty d shell of Sr is projected on for the shares, and not for the counts.", "The d shell of Sr is wide enough to take in part of the neighbours' states, so its weight at the Fermi level can be too high.", "These states are calculated without spin–orbit coupling, which would split Au 5d and Sb 5p."], "values": {"filled_shells": {"Au 5d": {"electrons_per_atom": 9.6, "centre_eV": -5.05, "lower_mark_eV": -6.2, "upper_mark_eV": -3.4}, "Ge 4s": {"electrons_per_atom": 1.7, "centre_eV": -8.47, "lower_mark_eV": -10.5, "upper_mark_eV": -2.3}, "Ge 4p": {"electrons_per_atom": 3.2, "centre_eV": -3.21, "lower_mark_eV": -6.4, "upper_mark_eV": -0.5}, "Sb 5s": {"electrons_per_atom": 1.8, "centre_eV": -9.6, "lower_mark_eV": -11.7, "upper_mark_eV": -3.0}, "Sb 5p": {"electrons_per_atom": 3.7, "centre_eV": -3.6, "lower_mark_eV": -7.2, "upper_mark_eV": -0.8}}, "states_at_the_fermi_level_per_eV_per_atom": 0.36, "mean_states_per_eV_per_atom_in_ranges_from_the_fermi_level": {"−1.5 to 0 eV": 0.43, "−0.3 to 0 eV": 0.36, "0 to 0.3 eV": 0.35, "0 to 1.5 eV": 0.29}, "shares_at_the_fermi_level_percent": {"Ge 4p": 43, "Sr 4d": 15, "Au 5d": 13, "Sb 5p": 9, "Ge 4s": 5, "Sb 5s": 3, "the rest": 12}, "states_at_the_fermi_level_per_eV_per_atom_of_its_element": {"Sr 4d": 0.28, "Au 5d": 0.12, "Ge 4s": 0.056, "Ge 4p": 0.52, "Sb 5s": 0.096, "Sb 5p": 0.34}}, "structure": {"cell": {"a": 4.55, "c": 10.917}, "sites": [["Sr", "2g", 0, 0.5, 0.2371], ["Au", "1a", 0, 0, 0], ["Au", "1b", 0.5, 0.5, 0], ["Au", "2g", 0, 0.5, 0.6468], ["Ge", "1c", 0.5, 0.5, 0.5], ["Ge", "2g", 0, 0.5, 0.8763], ["Sb", "1d", 0, 0, 0.5]], "relaxed_in": "r²SCAN", "starting_structure": "a calculated one from the Alexandria database"}, "ground_state": {"method": "r²SCAN", "program": "our DFT code", "energy_above_hull_meV_per_atom": 67, "magnetic_order": "none"}, "notes_on_the_results": {"notes": ["Within 1.5 eV of the Fermi level the density of states, per eV and atom and averaged over about 0.1 eV, is highest (0.49) at −0.80 eV. Within 1.5 eV of the Fermi level it is lowest (0.20) at the upper end of that range."]}, "run_times": {"this_property": ["Our DFT code, r²SCAN single point with density of states, 2 runs (10 atoms, 256 k-points, 1,350-point k-mesh for the density of states): 38 to 42 s each on 16 vCPUs (AMD EPYC).", "Of these, the runs added for the analysis of the shells (methods run: r²SCAN) used 11 vCPU-minutes.", "Of these, the runs added for the analysis of the Fermi level (methods run: r²SCAN) used 10 vCPU-minutes.", "A calculation may also rest on runs that weren't added for it."]}}